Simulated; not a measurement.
{"formula": "C5H9NO2", "space_group": "P2_12_12_1", "property": "Bader charges", "method": {"name": "r²SCAN+rVV10, with Bader's analysis of the density", "program": "our DFT code", "known_error": "In our tests on over 100 crystals, our DFT code's and VASP's mean charges of an element differed by 0.01 e in the median, and by about 0.3 e at most, in perchlorates, where our DFT code's match a calculation with all the electrons."}, "notes": ["Sites are numbered by element in the order of the structure's list, and are given only where an element's atoms differ by 0.05 e or more.", "A Bader charge is not an oxidation state: in a salt it's usually smaller, and in an alloy it also counts how the atoms share the space.", "Our own script averages the atoms' charges, and gives any maximum of the density on a bond between two like atoms of a non-metal or metalloid to those atoms.", "The remaining notes are on the crystal's structure and ground state.", "In a crystal of molecules, the gap in r²SCAN+rVV10 was typically 35 to 45% narrower than by G₀W₀ in our tests."], "caution": "The crystal's structure or ground state is in some doubt; see the notes after the results.", "values": {"mean_charges_e": {"C": 0.49, "H": 0.14, "O": -1.19, "N": -1.37}, "charges_of_unlike_sites_e": {"C1": 0.47, "C2": 0.01, "C3": 0.44, "C4": 0.0, "C5": 1.55, "H1": 0.52, "H2": 0.06, "H3": 0.0, "H4": 0.04, "H5": 0.49, "H6": 0.06, "H7": 0.05, "H8": 0.03, "H9": 0.02, "O1": -1.27, "O2": -1.11}, "mean_basin_volumes_Å3": {"C": 7.5, "H": 5.6, "O": 15.6, "N": 17.6}}, "structure": {"cell": {"a": 5.149, "b": 8.139, "c": 13.188}, "sites": [["C", "4a", 0.1031, 0.1103, 0.3896], ["C", "4a", 0.0953, 0.788, 0.7684], ["C", "4a", 0.1216, 0.6651, 0.8544], ["C", "4a", 0.1474, 0.1194, 0.2751], ["C", "4a", 0.2143, 0.9523, 0.4336], ["H", "4a", -0.0038, 0.1384, 0.0233], ["H", "4a", -0.0052, 0.1907, 0.2383], ["H", "4a", 0.0677, 0.3708, 0.717], ["H", "4a", 0.0629, 0.1295, 0.6112], ["H", "4a", 0.0036, 0.9223, 0.0096], ["H", "4a", 0.1029, 0.6125, 0.0902], ["H", "4a", 0.0658, 0.73, 0.6948], ["H", "4a", 0.1525, -0.0025, 0.2408], ["H", "4a", 0.225, 0.5539, 0.8306], ["O", "4a", 0.1079, 0.8212, 0.4104], ["O", "4a", 0.2251, 0.2533, 0.4314], ["N", "4a", 0.0775, 0.0348, 0.9928]], "relaxed_in": "r²SCAN+rVV10", "starting_structure": "a measured one from the Crystallography Open Database"}, "ground_state": {"method": "r²SCAN+rVV10", "program": "our DFT code", "energy_above_hull_meV_per_atom": 142, "magnetic_order": "none"}, "notes_on_the_results": {"notes": ["The remaining notes are on the crystal's structure and ground state.", "Its volume ends 8% smaller and its cell's a ends 6% shorter than in the measured structure from which it began. The calculation leaves out thermal and zero-point expansion."]}, "run_times": {"this_property": ["Our DFT code, r²SCAN+rVV10 single point with Bader charges (68 atoms, 105 k-points): 18 s on 16 vCPUs (AMD EPYC)."]}}